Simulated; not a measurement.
{"formula": "Mg3Ni5O8", "space_group": "R-3m", "property": "electric field gradients and quadrupole couplings", "method": {"name": "r²SCAN+U (U = 2.4 eV on Ni)", "program": "our DFT code", "known_error": "In our tests on 74 crystals, none a known magnet or with a U, 83 quadrupole couplings lay typically 10% from the measured ones, but small ones can be far off, and in four salts with nearly degenerate d orbitals Fe's Mössbauer splittings were mostly 1.6 to 3 times too large."}, "notes": ["The gradients are for atoms at rest. Vzz is the tensor's principal value of largest size. A coupling is the size of eQVzz/h, for the isotope's tabulated quadrupole moment Q (Stone, IAEA, INDC(NDS)-0833, 2021). A site's number counts its element's sites in the structure's order.", "The gradients are those of the magnetic state, whose order, uneven filling of the orbitals or slight distortion can give a site a gradient or an asymmetry that the structure's symmetry forbids. Where it makes a site's atoms differ, the largest is given. An NQR line leaves out the hyperfine field of that order, which would split it.", "The remaining notes are on the crystal's structure and ground state.", "In our tests on oxides of divalent Mn or Ni, the gap in r²SCAN with a U was mostly too narrow, by up to 1.8 eV.", "r²SCAN+U can choose the wrong magnetic order, or give one to a crystal that really has none."], "caution": "Some of these results are doubtful; see the notes after them.", "structure": {"cell": {"a": 5.945, "c": 14.472}, "sites": [["Mg", "9d", 0.5, 0, 0.5], ["Ni", "3a", 0, 0, 0], ["Ni", "3b", 0, 0, 0.5], ["Ni", "9e", 0.5, 0, 0], ["O", "6c", 0, 0, 0.2488], ["O", "18h", 0.1662, 0.8338, 0.0838]], "relaxed_in": "r²SCAN+U (U = 2.4 eV on Ni)", "starting_structure": "a calculated one from the Alexandria database"}, "values": {"sites": {"Mg": {"Vzz_1e21_V_per_m2": -0.135, "asymmetry": 0.57, "Vzz_axis": "at 22° to its shortest bond (to O)", "isotope": "25Mg", "quadrupole_coupling_size_MHz": 0.65, "highest_NQR_line_MHz": 0.185}, "Ni1": {"Vzz_1e21_V_per_m2": 0.124, "asymmetry": 0.0, "isotope": "61Ni", "quadrupole_coupling_size_MHz": 0.485, "highest_NQR_line_MHz": 0.242}, "Ni2": {"Vzz_1e21_V_per_m2": -0.141, "asymmetry": 0.0, "isotope": "61Ni", "quadrupole_coupling_size_MHz": 0.553, "highest_NQR_line_MHz": 0.277}, "Ni3": {"Vzz_1e21_V_per_m2": 0.082, "asymmetry": 0.98, "isotope": "61Ni", "quadrupole_coupling_size_MHz": 0.322, "highest_NQR_line_MHz": 0.185}, "O1": {"Vzz_1e21_V_per_m2": -0.068, "asymmetry": 0.0, "isotope": "17O", "quadrupole_coupling_size_MHz": 0.042, "highest_NQR_line_MHz": 0.013}, "O2": {"Vzz_1e21_V_per_m2": 2.8, "asymmetry": 0.04, "isotope": "17O", "quadrupole_coupling_size_MHz": 1.73, "highest_NQR_line_MHz": 0.52}}}, "ground_state": {"method": "r²SCAN+U", "program": "our DFT code", "energy_above_hull_meV_per_atom": 9, "magnetic_order": "ferrimagnetic"}, "notes_on_the_results": {"notes": ["The gradient at Ni1, Ni2 and Ni3 is less sure than the known error says. In our repeats of gradients over 0.3 × 10²¹ V/m² that passed our other checks, our DFT code's and VASP's sizes differed by over a quarter at 17 of 48 sites of Ni and 12 of 44 of Ir, against 4% of all others.", "Where the asymmetry is near 1, Vzz's sign and axis say little."]}, "run_times": {"this_property": ["Our DFT code, r²SCAN+U single point with electric field gradients (16 atoms, 7×7×7 k-mesh, spin-polarised): 16 s on 16 vCPUs (AMD EPYC)."]}}